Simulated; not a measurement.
{"material": "amorphous Si₆₄Ca₃₆ oxynitride with 44% N", "family": "silicate glasses and oxynitrides", "design": {"base": "Si", "second": "Ca", "second_percent": 36, "third": null, "third_percent": 0, "fourth": null, "fourth_percent": 0, "nitrogen": 44}, "nominal_atomic_percent": {"Ca": 15.36, "N": 25.23, "O": 32.11, "Si": 27.3}, "method": "One cell of this glass, which learned potentials quenched from the melt and DFT then relaxed. One cell's values scatter about the glass's. Springs kept the hot anions from pairing. So fast a quench leaves more disorder than a real glass has, and the composition may really crystallise or unmix. VASP then calculated the cells in r²SCAN+rVV10 at one k-point, without spin. A cell counts as relaxed if no force is over 0.15 eV/Å. A learned potential proposes how the ions follow a strain or a field, and directions in which it slides are pinned. That can leave one cell's modulus a fifth too high. The moduli are Voigt's averages, an upper bound. Neighbours are counted within 1.32 times the cation's usual distance to its three nearest anions, and their means are over the cations. The mean bond length averages each kind of bond's median. The formation energy is from the elements' crystals and molecules, whose runs had their own cutoff and k-meshes, with no correction. The electrons' responses are plain r²SCAN's. The spectrum is of independent electrons on a finer mesh, with the empty bands raised by HSE06's shift. Tauc's line is fitted where α is 30,000 to 200,000 per cm, and no gap is given where it ends well below the cells' lowest transitions. The index is at 633 nm, from ε∞ in a finite field, with that spectrum's dispersion.", "check_against_measurements": {"summary": "Against measurements on dense films and bulk glasses of oxides and oxynitrides, this method's mean error, and its root-mean-square error in a change, were: density 1% low and 5% (45 cases); Young's modulus 18% low and 21% (29 cases); index 1% high and 3% (34 cases); dielectric constant κ 3% low and 37% (76 cases); Tauc gap 13% low and 23% (31 cases, and 1 with no value). Over amorphous materials of all sorts, they were 1% high and 2% for 50 bond lengths, and 1% high and 13% for 53 coordination numbers. No formation energy or thermal conductivity was compared.", "properties": {"density": {"bar": "met", "least_change_taken_as_resolved": "12%"}, "Young's modulus": {"bar": "missed, with an error in a change of 21% (23% among films), against a bar of 11% and 64% for predicting no change", "least_change_taken_as_resolved": "26%"}, "refractive index": {"bar": "missed, with an error in a change of 4.1% among films, against a bar of 3.5% and 19% for predicting no change", "least_change_taken_as_resolved": "7%"}, "dielectric constant κ": {"bar": "missed, with an error in a change of 37% (45% among films), against a bar of 15% and 90% for predicting no change", "least_change_taken_as_resolved": "45%"}, "Tauc gap": {"bar": "missed, with an error in a change of 23%, against a bar of 9% and 39% for predicting no change", "least_change_taken_as_resolved": "26%"}, "mean bond length": {"bar": "missed, with an error in a change of 2.7% among films, against a bar of 2% and 22% for predicting no change", "least_change_taken_as_resolved": "4%"}, "mean coordination number": {"bar": "missed, with an error in a change of 13% (15% among films), against a bar of 10% and 69% for predicting no change", "least_change_taken_as_resolved": "17%"}}}, "atoms_in_the_cell": {"Ca": 16, "N": 26, "O": 33, "Si": 28}, "density_g_per_cm3": 2.979, "youngs_modulus_gpa": 128.9, "mean_coordination": 4.841, "mean_bond_length_angstrom": 2.051, "formation_energy_ev_per_atom": -2.307, "static_dielectric_constant": 9.236, "refractive_index": 1.835, "tauc_gap_ev": 5.226, "bulk_modulus_gpa": 97.599, "shear_modulus_gpa": 50.356, "electronic_dielectric_constant": 3.285, "hse06_gap_between_levels_at_gamma_ev": 4.542, "failures": [], "structure_from_the_learned_potential": {"cubic_cell_side_angstrom": 10.898, "positions_angstrom": {"Ca": [[0.24, 4.287, 1.662], [0.024, 2.61, 4.705], [0.688, 0.61, 0.011], [4.164, 8.336, 4.284], [7.216, 5.944, 7.902], [1.253, 4.795, 6.485], [8.684, 9.595, 9.962], [9.867, 0.031, 2.988], [10.413, 6.175, 9.762], [5.514, 10.765, 7.333], [2.857, 6.001, 9.246], [5.913, 4.924, 4.373], [4.944, 3.362, 8.078], [1.457, 10.822, 5.302], [4.937, 0.571, 10.609], [4.34, 3.632, 0.837]], "N": [[2.907, 7.738, 1.992], [3.705, 5.817, 4.639], [4.576, 8.73, 7.956], [2.478, 1.945, 6.258], [7.995, 8.997, 1.865], [5.205, 2.059, 5.981], [6.311, 7.308, 3.707], [9.05, 2.252, 2.306], [9.062, 4.9, 0.436], [0.078, 6.52, 5.064], [4.232, 5.985, 0.257], [2.698, 7.513, 6.412], [5.773, 6.675, 6.206], [2.177, 10.29, 7.525], [7.535, 0.674, 6.091], [0.095, 8.717, 6.711], [9.25, 6.638, 2.628], [0.014, 9.007, 2.148], [4.234, 9.237, 10.641], [1.745, 8.81, 4.319], [7.326, 3.407, 7.016], [8.023, 8.733, 5.618], [6.834, 6.634, 1.1], [6.445, 4.641, 10.041], [6.774, 0.769, 1.165], [2.649, 10.133, 1.993]], "O": [[3.489, 0.773, 4.049], [0.017, 10.024, 9.376], [5.514, 9.233, 2.107], [6.433, 9.99, 9.368], [1.544, 1.768, 8.835], [1.436, 4.141, 4.214], [7.417, 10.741, 3.627], [3.267, 3.573, 9.788], [9.572, 4.355, 3.829], [8.907, 7.472, 8.005], [3.897, 3.28, 4.001], [0.876, 2.926, 0.065], [8.203, 6.117, 5.197], [6.065, 7.293, 9.574], [3.793, 5.182, 7.356], [3.439, 1.662, 1.406], [8.949, 4.322, 8.827], [7.309, 2.893, 4.386], [9.342, 1.758, 7.841], [8.041, 2.477, 10.526], [9.023, 10.089, 7.604], [10.14, 3.788, 6.485], [9.561, 7.767, 0.116], [4.081, 1.167, 8.512], [5.57, 9.828, 5.272], [1.812, 8.154, 8.765], [10.16, 0.587, 5.5], [2.861, 4.892, 2.213], [7.359, 4.533, 2.521], [9.424, 0.365, 0.572], [1.097, 4.552, 8.767], [1.48, 6.001, 0.357], [1.13, 1.162, 3.021]], "Si": [[8.064, 4.074, 10.248], [2.857, 6.232, 1.188], [3.003, 8.688, 7.653], [5.841, 6.102, 10.716], [1.593, 8.839, 2.648], [9.113, 0.584, 6.757], [3.771, 9.059, 1.274], [0.807, 9.382, 8.185], [9.241, 8.593, 6.899], [2.619, 1.111, 7.765], [5.324, 8.784, 9.435], [7.015, 7.332, 5.215], [9.604, 6.032, 4.265], [4.077, 6.311, 6.215], [8.185, 5.699, 1.6], [9.578, 8.12, 1.684], [7.116, 10.171, 5.129], [6.841, 2.27, 5.863], [1.67, 3.265, 9.606], [2.911, 4.613, 3.85], [2.695, 0.847, 2.583], [8.327, 3.398, 3.226], [1.083, 7.792, 5.504], [3.788, 2.026, 5.131], [6.713, 7.874, 2.231], [6.925, 10.334, 2.11], [8.963, 3.337, 7.475], [8.317, 1.509, 0.927]]}}, "structure_relaxed_by_dft": {"cubic_cell_side_angstrom": 10.894, "positions_angstrom": {"Ca": [[0.241, 4.28, 1.658], [0.017, 2.615, 4.701], [0.67, 0.618, 0.002], [4.163, 8.347, 4.287], [7.232, 5.933, 7.903], [1.241, 4.81, 6.487], [8.686, 9.58, 9.947], [9.864, 0.045, 2.987], [10.407, 6.179, 9.757], [5.527, 10.774, 7.342], [2.849, 5.986, 9.24], [5.909, 4.89, 4.396], [4.943, 3.366, 8.075], [1.453, 10.833, 5.299], [4.928, 0.572, 10.613], [4.336, 3.635, 0.859]], "N": [[2.896, 7.731, 1.992], [3.711, 5.821, 4.623], [4.585, 8.725, 7.951], [2.484, 1.941, 6.252], [7.985, 8.994, 1.866], [5.208, 2.077, 5.975], [6.303, 7.315, 3.714], [9.057, 2.256, 2.29], [9.056, 4.899, 0.441], [0.086, 6.516, 5.053], [4.224, 5.978, 0.252], [2.702, 7.509, 6.398], [5.775, 6.646, 6.207], [2.185, 10.29, 7.528], [7.536, 0.672, 6.102], [0.097, 8.726, 6.697], [9.241, 6.642, 2.629], [0.006, 9.019, 2.149], [4.237, 9.228, 10.638], [1.744, 8.82, 4.315], [7.332, 3.409, 7.015], [8.015, 8.726, 5.624], [6.821, 6.632, 1.109], [6.449, 4.647, 10.025], [6.771, 0.77, 1.168], [2.648, 10.13, 1.989]], "O": [[3.496, 0.771, 4.045], [0.022, 10.016, 9.375], [5.502, 9.23, 2.11], [6.439, 9.992, 9.368], [1.545, 1.767, 8.827], [1.438, 4.139, 4.229], [7.415, 10.738, 3.632], [3.265, 3.573, 9.791], [9.575, 4.355, 3.817], [8.92, 7.464, 8.004], [3.899, 3.278, 3.988], [0.868, 2.923, 0.069], [8.199, 6.106, 5.193], [6.065, 7.29, 9.567], [3.77, 5.171, 7.342], [3.435, 1.663, 1.406], [8.953, 4.33, 8.825], [7.321, 2.881, 4.386], [9.345, 1.762, 7.858], [8.04, 2.472, 10.51], [9.024, 10.082, 7.61], [10.141, 3.785, 6.478], [9.557, 7.765, 0.118], [4.087, 1.167, 8.508], [5.568, 9.828, 5.284], [1.81, 8.14, 8.748], [10.158, 0.592, 5.511], [2.84, 4.887, 2.208], [7.347, 4.532, 2.529], [9.413, 0.355, 0.566], [1.091, 4.546, 8.762], [1.471, 5.994, 0.351], [1.13, 1.152, 3.038]], "Si": [[8.063, 4.073, 10.244], [2.851, 6.229, 1.184], [3.011, 8.683, 7.642], [5.837, 6.101, 10.713], [1.588, 8.842, 2.644], [9.111, 0.586, 6.771], [3.767, 9.049, 1.273], [0.809, 9.382, 8.175], [9.246, 8.588, 6.893], [2.624, 1.112, 7.756], [5.327, 8.782, 9.432], [7.009, 7.32, 5.218], [9.602, 6.029, 4.26], [4.071, 6.308, 6.207], [8.176, 5.698, 1.604], [9.572, 8.124, 1.687], [7.119, 10.169, 5.135], [6.846, 2.27, 5.863], [1.666, 3.259, 9.604], [2.911, 4.612, 3.847], [2.694, 0.84, 2.582], [8.326, 3.395, 3.218], [1.087, 7.795, 5.493], [3.792, 2.026, 5.125], [6.706, 7.872, 2.237], [6.922, 10.332, 2.113], [8.966, 3.339, 7.479], [8.309, 1.509, 0.919]]}}, "run_times": ["melt and quench on the learned potential PET-MAD-S 1.6 (with VASP's single points, to correct its pressure), 6 runs (96 to 103 atoms): 6,271 to 9,327 s each on 4 vCPUs (AMD EPYC).", "r²SCAN+rVV10 relaxation in VASP, 6 runs (96 to 103 atoms): 266 to 814 s each on 16 vCPUs (AMD EPYC, Intel Xeon).", "r²SCAN response to a field in VASP, 4 runs (101 to 103 atoms): 828 to 2,192 s each on 16 vCPUs (AMD EPYC, Intel Xeon).", "r²SCAN+rVV10 force constants in VASP, 4 runs (101 to 103 atoms): 607 to 811 s each on 16 vCPUs (AMD EPYC).", "r²SCAN+rVV10 elastic constants in VASP, 6 runs (96 to 103 atoms): 601 to 1,449 s each on 16 vCPUs (AMD EPYC, Intel Xeon).", "HSE06 levels in VASP, 4 runs (101 to 103 atoms): 180 to 328 s each on 16 vCPUs (AMD EPYC, Intel Xeon).", "r²SCAN optical spectrum in VASP, 4 runs (101 to 103 atoms): 601 to 1,071 s each on 16 vCPUs (AMD EPYC, Intel Xeon)."]}